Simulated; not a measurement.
{"formula": "C13H8BrN3O", "space_group": "P-1", "property": "effective masses", "method": {"name": "r²SCAN+rVV10 without spin–orbit coupling or phonons, as the bare bands' conductivity masses, averaged over each edge's carriers at 300 K", "program": "The DFT code and BoltzTraP2 26.3.1"}, "notes": ["A carrier's mass is the harmonic mean over directions.", "The distance to the next band is the least at one k-point, among the states within 0.1 eV of the edge.", "Values are capped at 50 mₑ. A heavier mass is only rough, and the interpolation's noise can make it far too light.", "Coordinates of k are in the reciprocal axes of the conventional cell.", "The remaining notes are on the crystal's structure and ground state.", "In a crystal of molecules, the gap in r²SCAN+rVV10 was typically 35 to 45% narrower than by G₀W₀ in our tests."], "structure": {"cell": {"a": 6.689, "b": 9.09, "c": 10.067, "alpha": 111.97, "beta": 93.15, "gamma": 98.72}, "sites": [["C", "2i", 0.036, 0.3146, 0.4261], ["C", "2i", 0.0459, 0.2746, 0.7817], ["C", "2i", 0.0422, 0.5876, 0.1887], ["C", "2i", 0.0657, 0.8704, 0.3215], ["C", "2i", 0.1021, 0.7339, 0.6969], ["C", "2i", 0.127, 0.1464, 0.1576], ["C", "2i", 0.233, 0.2725, 0.853], ["C", "2i", 0.2284, 0.2752, 0.4121], ["C", "2i", 0.2292, 0.5984, 0.2606], ["C", "2i", 0.2742, 0.1876, 0.2748], ["C", "2i", 0.3251, 0.7493, 0.3635], ["C", "2i", 0.3869, 0.2539, 0.9091], ["C", "2i", 0.3831, 0.3366, 0.5425], ["H", "2i", -0.0042, 0.3829, 0.5313], ["H", "2i", 0.0032, 0.9799, 0.3479], ["H", "2i", 0.0367, 0.5277, 0.8903], ["H", "2i", 0.1599, 0.0801, 0.0492], ["H", "2i", 0.2514, 0.7006, 0.6886], ["H", "2i", 0.3012, 0.4946, 0.2391], ["H", "2i", 0.4219, 0.1538, 0.2574], ["H", "2i", 0.4382, 0.1074, 0.4829], ["O", "2i", 0.4048, 0.4752, 0.6312], ["N", "2i", 0.0584, 0.8156, 0.8297], ["N", "2i", 0.2461, 0.8833, 0.391], ["N", "2i", 0.4961, 0.2254, 0.548], ["Br", "2i", 0.3934, 0.7814, 0.0055]], "relaxed_in": "r²SCAN+rVV10", "starting_structure": "a measured one from the Crystallography Open Database"}, "values": {"electron_mass_mₑ": 4.8, "electron_masses_by_direction_mₑ": {"at 23° from a": 2.3, "at 8° from [110]": 7.5, "at 5° from the normal to the ab plane": 20}, "electron_density_of_states_mass_mₑ": 5.7, "effective_density_of_conduction_states_at_300_K_per_cm3": 3.4e+20, "conduction_bottom_at": "zone-boundary point k = (0, 0, 0.5)", "distance_to_the_next_conduction_band_eV": 0.09, "hole_mass_mₑ": 3.4, "hole_masses_by_direction_mₑ": {"along a": 1.1, "at 14° from c": "over 50", "at 14° from the normal to the ac plane": "over 50"}, "hole_density_of_states_mass_mₑ": 9.3, "effective_density_of_valence_states_at_300_K_per_cm3": 7.1e+20, "valence_top_at": "zone-boundary point k = (0, 0.5, 0)", "distance_to_the_next_valence_band_eV": 0.0}, "ground_state": {"method": "r²SCAN+rVV10", "program": "dft", "energy_above_hull_meV_per_atom": 365, "magnetic_order": "none"}, "notes_on_the_results": {"notes": ["The conduction band comes within 0.02 eV of its bottom at a point near k = (0, 0, 0.25) too.", "The valence band comes within 0.02 eV of its top at a point near k = (0, 0, 0.25) too.", "Holes, whose edge lies at the zone-boundary point k = (0, 0.5, 0): 1.15 mₑ along a, 52 at 14° from c and 150 at 14° from the normal to the ac plane, with a harmonic mean of 3.36. Their band comes within 0.02 eV of that edge at a point near k = (0, 0, 0.25), where the gap counts as direct. Their density-of-states mass, with all bands and valleys, is 9.26 mₑ. At the edge's own wavevector, the next band lies 0.03 eV lower. Among the states within 0.1 eV of the edge, that vertical distance falls to zero."], "on_the_method": {"known_error": "We have no test on crystals of molecules or on bands as narrow as its electrons' and holes', whose masses depend strongly on the functional, and whose real carriers often hop as small polarons."}}, "run_times": {"this_property": ["r²SCAN+rVV10 single point with band energies, 6 runs (52 atoms, 24 k-points): from 8 s (bands at 1 k-point) to 51 s (bands at 320 k-points) on 16 vCPUs, summing to 2.6 min.", "BoltzTraP2, band interpolation and Boltzmann transport (52 atoms, 4 bands, 580 irreducible k-points): 4 s on 4 vCPUs (AMD EPYC).", "Together these used 42 vCPU-minutes."]}}